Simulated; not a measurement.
{"formula": "SiO2", "space_group": "Cc", "property": "relaxed structure and formation energy", "method": {"name": "r²SCAN", "program": "dft", "known_error": "On oxides and halides in our tests, it missed measured formation enthalpies by 0.07 eV per atom and volumes by 1% on average. Its competing phases and elements may have used one too. Put on one zero, their energies agreed within 0.13 meV per atom in nine of ten, but about one magnetic run in fifty ended in another state."}, "notes": ["A learned potential took the relaxation's first steps, and DFT finished it. No distortion of lower symmetry was looked for, except any that an order of spins or orbitals brings, so the crystal may be unstable against one.", "The hull is built from a list of measured and predicted phases of these elements, in the same method. Most of those were relaxed by a learned potential and then loosely by DFT, which in a few left the potential's cell as it was.", "A label such as Si1 counts that element's sites, in the structure's order.", "The formation energy is relative to diamond Si and O₂ molecules.", "The gap in r²SCAN is typically 20 to 30% too narrow, by our tests."], "structure": {"cell": {"a": 5.053, "b": 8.613, "c": 8.282, "beta": 91.94}, "sites": [["Si", "4a", 0, 0.1262, 0], ["Si", "4a", 0.0026, 0.2096, 0.6257], ["O", "4a", 0.2995, 0.1562, 0.0661], ["O", "4a", 0.301, 0.2705, 0.6041], ["O", "4a", 0.4402, 0.4433, 0.0183], ["O", "4a", 0.4624, 0.328, 0.313]], "relaxed_in": "r²SCAN", "before_relaxation": {"source": "a calculated one from the Materials Project", "space_group": "Cc", "cell": {"a": 5.045, "b": 8.667, "c": 8.32, "beta": 91.65}, "sites": [["Si", "4a", 0, 0.1309, 0], ["Si", "4a", 0.0025, 0.2047, 0.6258], ["O", "4a", 0.3003, 0.1632, 0.0625], ["O", "4a", 0.3015, 0.2647, 0.6029], ["O", "4a", 0.4417, 0.4497, 0.023], ["O", "4a", 0.4596, 0.328, 0.313]]}}, "values": {"formation_energy_eV_per_atom": -3.013, "energy_above_hull_meV_per_atom": 8, "cohesive_energy_eV_per_atom": 6.46, "band_gap_eV": 6.35, "gap_is_direct": true, "least_direct_gap_eV": 6.35, "density_g_per_cm3": 2.22, "volume_Å3_per_atom": 15.01, "magnetic_order": "none", "dimensions_of_bonding": 3, "is_polar": true, "nearest_neighbours_Å": {"Si–O": 1.6}, "neighbours": {"Si1": "4 O (1 at 1.60 and 3 at 1.61 Å) [SiO₄ tetrahedron]", "Si2": "4 O (1 at 1.60 and 3 at 1.61 Å) [SiO₄ tetrahedron]", "O1": "2 Si at 1.61 Å (143° apart)", "O2": "2 Si at 1.61 Å (147° apart)", "O3": "2 Si at 1.61 Å (145° apart)", "O4": "2 Si at 1.60 Å (166° apart)"}, "shortest_distances_of_other_pairs_Å": {"Si–Si": 3.06}, "lowest_mixture_of_other_formulas": [{"formula": "Si6O13", "space_group": "C2/m", "share_of_atoms": 0.745, "formation_energy_eV_per_atom": -2.693, "structure_is_from": "the Materials Project"}, {"formula": "Si5O8", "space_group": "P1", "share_of_atoms": 0.255, "formation_energy_eV_per_atom": -2.453, "structure_is_from": "the Materials Project"}], "energy_above_that_mixture_meV_per_atom": -381}, "measured": ["Measured on SiO2 (amorphous, fused silica): band gap 8.7 eV.", "Measured on SiO2 (α-quartz, P3121): band gap 8.9 eV.", "Measured on SiO2 (phase not stated): band gap 9.0 eV (300 K).", "Measured on SiO2 (phase not stated): cohesive energy 433 kcal/mol, or 6.26 eV per atom.", "Measured on SiO2 (phase not stated): cohesive energy 6.43 eV per atom (heats of formation).", "Measured: density 2.26 g/cm³ (low tridymite (monoclinic)).", "Measured: density 2.27 g/cm³ (low tridymite (monoclinic), 293 K).", "Measured: formation enthalpy -907.4 kJ/mol (298.15 K, assessed thermochemical data).", "Measured on SiO2 (P42/mnm): optical gap 8.75 eV (single crystal, 290 K, optical absorption threshold).", "Measured: volume 14.74 Å³/atom (diffraction).", "Measured: volume 14.65 Å³/atom (diffraction)."], "notes_on_the_results": {"notes": ["Through its 4 O, each Si shares corners with 4 Si (Si–O–Si 143 to 166°).", "The crystal lies 8 meV per atom above another structure of this formula, a measured one (COD 9005017) in space group P3_221. That structure has a formation energy of −3.021 eV per atom and 12.6 Å³ per atom, and is listed with 9 atoms in its primitive cell. On its own mesh of k-points, that structure's gap is 6.6 eV in r²SCAN.", "No moments survive from a start with parallel spins.", "The band gap is direct, at Γ."]}, "run_times": {"relaxation_and_ground_state": ["The learned potential PET-MAD, first guess at the structure, which DFT may not use (12 atoms): 12 s on 4 vCPUs (AMD EPYC).", "r²SCAN single point, 2 runs (12 atoms): 18 s (240 k-points) and 21 s (48 k-points, spin-polarised) on 4 vCPUs.", "r²SCAN relaxation (12 atoms, 48 k-points, 7 steps): 16 s on 4 vCPUs (AMD EPYC).", "r²SCAN single point with band energies (12 atoms, 48 k-points, bands at 108 k-points): 9 s on 16 vCPUs (AMD EPYC).", "r²SCAN single point with band energies (12 atoms, 48 k-points, bands at 5 k-points): 7 s on 4 vCPUs (Intel Xeon).", "Together these used 7.3 vCPU-minutes."]}}